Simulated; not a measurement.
{"formula": "BaAg2SiSe3S", "space_group": "P1", "property": "electronic permittivity and Born charges", "method": {"name": "HSE06 perturbation theory, with the ions held, on the structure from r²SCAN+rVV10", "program": "dft", "known_error": "In our tests of HSE06 on 19 crystals without moments, the electronic permittivity was typically 2% from the measured one, and at worst 35% too low."}, "notes": ["The indices and the reflectance, at normal incidence, hold well below the gap and above the vibrations, and the polarisability is by Clausius and Mossotti's relation. A single permittivity is a mean over directions, and the single index and the reflectance follow from the mean electronic permittivity. The principal indices are listed lowest first, and the birefringence is their spread.", "Tensors have x along a and y in the plane of a and b, and a Born tensor is that of the atom at its site's listed position, with a row for each direction of the field. An element's sites are numbered in the structure's order.", "The structure's stability wasn't tested in HSE06.", "The remaining notes are on the crystal's structure and ground state.", "r²SCAN+rVV10 puts Cu's and Ag's filled d levels too high, so such a compound's gap is typically 0.6 to 1.1 eV too narrow, and can close."], "caution": "Some of these results are doubtful; see the notes after them.", "structure": {"cell": {"a": 6.339, "b": 6.43, "c": 6.42, "alpha": 112.78, "beta": 114.26, "gamma": 101.07}, "sites": [["Ag", "1a", 0, 0, 0], ["Ag", "1a", 0.3669, 0.3692, 0.9712], ["Ba", "1a", 0.1791, 0.6934, 0.476], ["Si", "1a", 0.6983, 0.1868, 0.4789], ["Se", "1a", 0.3526, 0.8413, 0.1019], ["Se", "1a", 0.6511, 0.5294, 0.4799], ["Se", "1a", 0.7193, 0.2191, 0.8541], ["S", "1a", 0.0312, 0.1668, 0.4844]], "relaxed_in": "r²SCAN+rVV10", "starting_structure": "a calculated one from the Open Quantum Materials Database"}, "values": {"electronic_permittivity": 6.05, "refractive_index": 2.46, "principal_refractive_indices": [2.358, 2.473, 2.543], "birefringence": 0.186, "reflectance_below_the_gap": 0.178, "electronic_polarisability_Å3_per_formula_unit": 29.9, "electronic_permittivity_tensor": [[5.93, -0.35, 0.17], [-0.35, 5.9, -0.08], [0.17, -0.08, 6.32]], "born_charges_e": [{"site": "Ag1", "mean": 1.08, "tensor": [[0.99, -0.28, -0.06], [-0.29, 0.81, 0.11], [0.11, 0.03, 1.43]]}, {"site": "Ag2", "mean": 1.16, "tensor": [[1.22, -0.36, 0.08], [-0.37, 1.05, -0.07], [-0.06, 0, 1.22]]}, {"site": "Ba", "mean": 2.8, "tensor": [[2.85, 0.19, -0.18], [0.2, 2.83, 0.15], [-0.15, 0.16, 2.7]]}, {"site": "Si", "mean": 2.7, "tensor": [[2.7, 0.11, 0.21], [0.11, 2.72, -0.14], [0.17, -0.19, 2.68]]}, {"site": "Se1", "mean": -1.86, "tensor": [[-1.34, -0.14, -0.21], [-0.06, -1.84, -0.17], [-0.12, -0.25, -2.4]]}, {"site": "Se2", "mean": -1.92, "tensor": [[-1.89, 0.35, -0.09], [0.37, -2.3, -0.24], [-0.18, -0.02, -1.57]]}, {"site": "Se3", "mean": -1.87, "tensor": [[-1.71, -0.12, 0.06], [-0.18, -1.5, 0.24], [0.21, 0.11, -2.39]]}, {"site": "S", "mean": -2.09, "tensor": [[-2.82, 0.24, 0.18], [0.24, -1.78, 0.12], [0.01, 0.16, -1.67]]}]}, "ground_state": {"method": "r²SCAN+rVV10", "program": "dft", "energy_above_hull_meV_per_atom": 8, "magnetic_order": "none"}, "notes_on_the_results": {"notes": ["Where the gap without exact exchange is narrow or closed, as it is here, HSE06's electronic permittivity can be far off."]}, "run_times": {"this_property": ["HSE06 single point (8 atoms, 4×4×4 k-mesh): 31 s on 16 vCPUs (AMD EPYC).", "HSE06 DFPT permittivity and Born charges with their ground state (8 atoms, 4×4×4 k-mesh, 4×4×4 k-mesh for the field's response in a reduced basis, 288-point k-mesh for the sum of the electric susceptibility, 2×2×2 k-mesh for the exact exchange in that response): 16 min on 32 vCPUs (Intel Xeon).", "Together these used 8.9 vCPU-hours."]}}